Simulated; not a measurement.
{"formula": "Sr2GeSe4", "space_group": "Ama2", "property": "point defect", "of": {"defect": "interstitial Sr"}, "method": {"name": "r²SCAN+rVV10 supercell at one k-point, searched from several starting structures in PBEsol, corrected for its size, and set against HSE06's band edges", "program": "VASP 6.6.1, with our DFT code for the band edges and the permittivity, and pydefect 0.10.1 for the correction", "known_error": "This sort of defect wasn't checked systematically, but donors' levels deeper than 0.1 eV were 0.4 eV from measured ones on average, and anion vacancies' 0.6 eV; formation energies were 0.5 eV off for Schottky and Frenkel pairs, nearly all in halides, and a like calculation of neutral oxygen vacancies was 0.8 eV off."}, "notes": ["Charges from +2 to 0 were calculated, in a supercell of 56 atoms whose images lie 12.7 Å apart. There, at one mean-value k-point, away from Γ, VASP relaxed six defect structures with PBEsol, and then, with r²SCAN+rVV10, the best at each charge that the defect held. A relaxation stops, often at its first step in the second functional, once it is predicted to gain under 4 meV more in the first or 8 meV in the second, and that gain is counted. One that runs out of steps may have up to 50 meV left. The size correction (after Kumagai and Oba) uses a static permittivity of 10.8 to 11.2 by axis.", "Only its likeliest places were calculated, so a lower one may have been missed. Only the nearest neighbours are listed, so longer bonds may be left out. HSE06 often makes so wide a gap too narrow, by a few tenths of an eV or, in the widest, by over 2 eV, so levels may lie further from one edge or both than is given, and one just inside the true gap may be missed. The edges' error also passes into the formation energies of charged states, and of those with a shallow or localised carrier.", "The remaining notes are on the crystal's structure and ground state.", "The gap in r²SCAN+rVV10 is typically 20 to 30% too narrow, by our tests."], "caution": "Some of these results are doubtful; see the notes after them.", "values": {"host_band_gap_eV": 2.7, "stable_charges": [2, 1], "further_charges_may_be_stable": true, "transition_levels": [{"charges": "+2/+1", "above_valence_band_eV": null, "below_conduction_band_eV": null}], "formation_energy_with_fermi_level_at_valence_band_top_eV": {"+2": -1.17, "+1": null}, "formation_energy_with_fermi_level_in_mid_gap_eV": 1.53, "growth_for_these_energies": {"favours_the_defect": "most", "chemical_potentials_from_elements_at_0_K_eV": {"Sr": -4.41}, "in_equilibrium_with": ["solid SrSe from the Materials Project", "solid Sr₂Ge₂Se₅ from the Materials Project"]}, "opposite_growth": {"chemical_potentials_from_elements_at_0_K_eV": {"Sr": -4.73}, "in_equilibrium_with": ["solid Sr₂GeSe₅ (structure by analogy)", "solid GeSe₂ from the Materials Project"], "adds_to_formation_energy_eV": 0.32}, "unpaired_electrons": {"+2": 0, "+1": 1}}, "structure": {"cell": {"a": 10.277, "b": 10.537, "c": 7.426}, "sites": [["Sr", "4a", 0, 0, 0], ["Sr", "4b", 0.25, 0.1921, 0.4456], ["Ge", "4b", 0.25, 0.2749, 0.9635], ["Se", "4b", 0.25, 0.0763, 0.8119], ["Se", "4b", 0.25, 0.4312, 0.7342], ["Se", "8c", 0.0605, 0.2828, 0.1435]], "relaxed_in": "r²SCAN+rVV10", "starting_structure": "a measured one from the Crystallography Open Database"}, "ground_state": {"method": "r²SCAN+rVV10", "program": "our DFT code", "energy_above_hull_meV_per_atom": 0, "magnetic_order": "none"}, "notes_on_the_results": {"notes": ["Aligned by the mean electrostatic potential, HSE06's valence-band top lies 0.32 eV below r²SCAN+rVV10's, and its conduction-band bottom 0.25 eV above r²SCAN+rVV10's, whose gap is 2.12 eV with the supercell's settings. Unless it is said below, a deep level stays put while those edges move, so its depth changes by that edge's shift.", "It isn't known whether the defect can turn negative.", "At a charge of +2, it has 8 Se at 2.98 to 3.55 Å. At a charge of +1 the defect has the localised electron. 27% of its orbital is on one Ge, with 54% in all on four Se nearby. The Ge's 4 bonds to Se, of 2.35 to 2.40 Å, lengthen by between 0.10 and 0.20 Å.", "From its element at 0 K, whatever else that would form, it costs 4.41 eV less.", "The following capture's numbers are only for information, and aren't settled, since the energy of one of its two charges isn't. At a charge of +1 the defect can capture a hole from the valence-band top, which frees 2.05 eV. The atoms then move, by 5.7 amu^½ Å in mass-weighted distance, and give 0.69 eV to phonons, so the emission peaks at 1.37 eV. Of that relaxation, 0.14 eV is the correction for the cell's size, mostly for the ions' polarisation beyond it. The motion and its forces are only those within the cell. By the forces that set off that motion, the phonons' mean energy is 18 meV, and so the Huang–Rhys factor is 39. That makes the band 0.26 eV wide at half its height in the cold, and 0.45 eV at 300 K. The two states' parabolas cross 0.68 eV up, which is the classical barrier to capture without light. Any error in HSE06's gap passes into these energies.", "At a charge of +1 the electron is loosely trapped. In our tests such ones came out up to 1.1 eV deeper than in HSE06, so that charge's energy and levels aren't settled. Whether a charge more negative than +1 is stable isn't known, since that turns on an energy that this method can't give.", "These numbers aren't settled, and are only for information. With the Fermi level at the valence-band top, the formation energy came out at 0.89 eV at a charge of +1 and 3.54 eV or less at 0. A bound isn't a run's energy, but that of the next charge with a weakly bound carrier added. A localised carrier's energy is from an orbital of the distorted cell without it, and moves with its band edge from r²SCAN to HSE06. Counted from the valence-band top, the runs put the level (+2/+1) at 2.06 eV.", "With the Fermi level less than 0.58 eV above the valence-band top its energy is below zero, so it would form until it had pushed the Fermi level back."]}, "run_times": {"this_property": ["Our DFT code, r²SCAN single point, 2 runs (14 atoms): 21 s (32 k-points) and 46 s (96 k-points) on 4 vCPUs (Intel Xeon Platinum 8488C).", "Our DFT code, r²SCAN single point with band energies (14 atoms, 32 k-points, bands at 54 k-points): 19 s on 16 vCPUs (AMD EPYC).", "Our DFT code, r²SCAN single point with band energies, 2 runs (14 atoms): 19 s (32 k-points, bands at 8 k-points) and 31 s (63 k-points, bands at 4 k-points) on 4 vCPUs (AMD EPYC).", "Our DFT code, HSE06 single point with band energies (14 atoms, 32 k-points, bands at 1 k-point): 2.8 min on 16 vCPUs (AMD EPYC).", "Our DFT code, r²SCAN DFPT Γ-point phonons, permittivity and Born charges with their ground state (14 atoms, 48 k-points, further k-points of its own for the field's response): 1.7 min on 16 vCPUs (AMD EPYC).", "pydefect, finite-size charge corrections, 8 runs: 2 to 3 s each on 4 vCPUs, summing to 17 s.", "Its runs, timed or not, include those on the perfect crystal, and any on an element, but not those behind its hull of competing phases."]}}